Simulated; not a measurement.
{"formula": "CoGaAlO4", "space_group": "P4_122", "property": "magnetic ground state among collinear orders", "method": {"name": "r²SCAN+U (U = 2.3 eV on Co)", "program": "dft", "known_error": "On oxides and halides with a U in our tests, it told rightly whether a magnet has a net moment or is an antiferromagnet in 158 of 184, missed measured ordered moments by 0.3 μB on average, and gave an order to 10 of 11 that really have none. Its competing phases and elements may have used any of our builds. Put on one zero, their energies agreed within 0.13 meV per atom in nine of ten, but about one magnetic run in fifty ended in another state."}, "notes": ["The moments are spins alone, and a site's is that within a sphere whose radius is about 0.4 of its atom's shortest bond.", "A label such as O2 counts that element's sites, in the structure's order.", "In our tests on oxides, the gap in r²SCAN with a U missed measured ones by 0.5 eV on average, and was about as often too wide as too narrow."], "caution": "Some of these results are doubtful; see the notes after them.", "values": {"magnetic_order": "antiferromagnetic", "kind_of_order_is_decided_in_this_method": true, "net_moment_μB_per_formula_unit": 0.0, "site_moments_μB": {"Co": [2.6, -2.6], "O2": [0.03, -0.03]}, "list_of_orders": [{"order": "the ground state's order (spins opposed in all of the Co–Co pairs at 2.85 Å and 1/3 at 5.07 Å)", "energy_meV_per_magnetic_atom": -4.6}, {"order": "spins opposed in half of the Co–Co pairs at 2.85 Å and 1/3 at 5.07 Å", "energy_meV_per_magnetic_atom": -3.2}, {"order": "spins opposed in all of the Co–Co pairs at 2.85 Å and 2/3 at 5.07 Å", "energy_meV_per_magnetic_atom": -2.2}, {"order": "spins opposed in none of the Co–Co pairs at 2.85 Å and all at 5.07 Å", "energy_meV_per_magnetic_atom": -1.9}, {"order": "parallel spins", "energy_meV_per_magnetic_atom": 0}]}, "structure": {"cell": {"a": 5.825, "c": 8.151}, "sites": [["Co", "4a", 0, 0.2412, 0], ["Ga", "4b", 0.5, 0.2422, 0], ["Al", "4c", 0.2572, 0.2572, 0.375], ["O", "8d", 0.0007, 0.2636, 0.7445], ["O", "8d", 0.2622, 0.4924, 0.9926]], "relaxed_in": "r²SCAN+U (U = 2.3 eV on Co)", "starting_structure": "a calculated one from the Open Quantum Materials Database"}, "ground_state": {"method": "r²SCAN+U", "program": "dft", "energy_above_hull_meV_per_atom": 65}, "notes_on_the_results": {"notes": ["By their coarse meshes of k-points, the list's energies can be several meV off.", "Another structure of this formula, one from OQMD in space group P4_122 too but with its atoms arranged differently, lies 59 meV per atom below the crystal.", "Spins are opposed in all of the Co–Co pairs at 2.85 Å.", "This is the lowest state found from nine collinear starts. The list's distances and energies, per Co, are from rougher runs with fewer k-points, on the structure relaxed from parallel spins. With the full k-points, and relaxed only where that promised a gain, this state lies 4.6 meV per Co below parallel spins. Relaxing this order promised next to no gain, so its structure is the one to which the parallel start relaxed. The list leaves out further states, from −1.1 up.", "The electrons with a U may settle in several states, and this is the lowest that a search found in this cell."]}}